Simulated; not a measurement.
{"formula": "Cs5BiO4F2", "space_group": "Amm2", "property": "electric field gradients and quadrupole couplings", "method": {"name": "r²SCAN+rVV10", "program": "dft", "known_error": "In our tests on 74 crystals, 83 quadrupole couplings of various elements lay typically 10% from the measured ones, and within 25% four times in five, though small ones can be far off."}, "notes": ["The gradients are for atoms at rest. Vzz is the tensor's principal value of largest size. A coupling is the size of eQVzz/h, for the isotope's tabulated quadrupole moment Q (Stone, IAEA, INDC(NDS)-0833, 2021, and for Bi arXiv:2503.19488). A site's number counts its element's sites in the structure's order. The gradients are calculated with harder PAW data than usual, which can change the gradients at elements other than Bi by about a tenth.", "Spin–orbit coupling is left out, which can move the gradients at and beside Bi. In our tests it moved some heavy elements' by next to nothing, and Bi's in Bi₂Se₃ by over half.", "The remaining notes are on the crystal's structure and ground state.", "The gap in r²SCAN+rVV10 is typically 20 to 30% too narrow, by our tests."], "values": {"sites": {"Cs1": {"Vzz_1e21_V_per_m2": 8.77, "asymmetry": 0.32, "isotope": "133Cs", "quadrupole_coupling_size_MHz": 0.727, "highest_NQR_line_MHz": 0.154}, "Cs2": {"Vzz_1e21_V_per_m2": 11.0, "asymmetry": 0.33, "isotope": "133Cs", "quadrupole_coupling_size_MHz": 0.912, "highest_NQR_line_MHz": 0.193}, "Bi": {"Vzz_1e21_V_per_m2": -2.77, "asymmetry": 0.51, "Vzz_axis": "along c", "isotope": "209Bi", "quadrupole_coupling_size_MHz": 28.3, "highest_NQR_line_MHz": 4.61}, "O1": {"Vzz_1e21_V_per_m2": 14.8, "asymmetry": 0.08, "isotope": "17O", "quadrupole_coupling_size_MHz": 9.19, "highest_NQR_line_MHz": 2.75}, "O2": {"Vzz_1e21_V_per_m2": 14.9, "asymmetry": 0.04, "isotope": "17O", "quadrupole_coupling_size_MHz": 9.21, "highest_NQR_line_MHz": 2.76}, "F": {"Vzz_1e21_V_per_m2": 0.94, "asymmetry": 0.44}}}, "structure": {"cell": {"a": 8.463, "b": 10.796, "c": 6.988}, "sites": [["Cs", "2a", 0, 0, 0], ["Cs", "8f", 0.2594, 0.1801, 0.4988], ["Bi", "2b", 0.5, 0, 0.004], ["O", "4c", 0.3084, 0, 0.1726], ["O", "4e", 0.5, 0.1489, 0.8321], ["F", "4d", 0, 0.2223, 0.7601]], "relaxed_in": "r²SCAN+rVV10", "starting_structure": "a calculated one from the Alexandria database"}, "ground_state": {"method": "r²SCAN+rVV10", "program": "dft", "energy_above_hull_meV_per_atom": 39, "magnetic_order": "none"}, "notes_on_the_results": {"notes": ["By Löwdin's projections, Bi's p orbital along the axis of Vzz holds 0.60 electrons, and the two across it 0.60 each on average. These counts move charge from anions to cations, so they compare only between sites with like neighbours, and to about 0.03 electron. In our tests an imbalance of under 0.2 electron followed the gradient poorly."]}, "run_times": {"this_property": ["r²SCAN+rVV10 single point with electric field gradients (12 atoms, 144 k-points, 800 eV cutoff): 2.2 min on 4 vCPUs (AMD EPYC).", "r²SCAN+rVV10 single point (12 atoms, 144 k-points): 49 s on 4 vCPUs (AMD EPYC).", "Together these used 12 vCPU-minutes."]}}